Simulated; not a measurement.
{"formula": "Ba2Pd3PtAs4", "space_group": "P-4m2", "property": "electric field gradients and quadrupole couplings", "method": {"name": "r²SCAN", "program": "dft", "known_error": "In our tests on 74 crystals, 83 quadrupole couplings of various elements lay typically 10% from the measured ones, and within 25% four times in five, though small ones can be far off."}, "notes": ["The gradients are for atoms at rest. Vzz is the tensor's principal value of largest size. A coupling is the size of eQVzz/h, for the isotope's tabulated quadrupole moment Q (Stone, IAEA, INDC(NDS)-0833, 2021). A site's number counts its element's sites in the structure's order.", "Spin–orbit coupling is left out, which can move the gradients at and beside Pt. In our tests it moved some heavy elements' by next to nothing, and Bi's in Bi₂Se₃ by over half."], "caution": "Some of these results are doubtful; see the notes after them.", "values": {"sites": {"Ba": {"Vzz_1e21_V_per_m2": -1.52, "asymmetry": 0.78, "isotope": "137Ba", "quadrupole_coupling_size_MHz": 8.68, "highest_NQR_line_MHz": 4.75}, "Pd1": {"Vzz_1e21_V_per_m2": null}, "Pd2": {"Vzz_1e21_V_per_m2": null}, "Pt": {"Vzz_1e21_V_per_m2": null}, "As1": {"Vzz_1e21_V_per_m2": -14.9, "asymmetry": 0.0, "Vzz_axis": "along c", "isotope": "75As", "quadrupole_coupling_size_MHz": 112, "highest_NQR_line_MHz": 56.1}, "As2": {"Vzz_1e21_V_per_m2": -14.8, "asymmetry": 0.0, "Vzz_axis": "along c", "isotope": "75As", "quadrupole_coupling_size_MHz": 111, "highest_NQR_line_MHz": 55.7}, "As3": {"Vzz_1e21_V_per_m2": -4.4, "asymmetry": 0.19, "Vzz_axis": "at right angles to c", "isotope": "75As", "quadrupole_coupling_size_MHz": 33.1, "highest_NQR_line_MHz": 16.6}}}, "structure": {"cell": {"a": 4.562, "c": 10.177}, "sites": [["Ba", "2g", 0, 0.5, 0.2526], ["Pd", "1a", 0, 0, 0], ["Pd", "2g", 0, 0.5, 0.6156], ["Pt", "1b", 0.5, 0.5, 0], ["As", "1c", 0.5, 0.5, 0.5], ["As", "1d", 0, 0, 0.5], ["As", "2g", 0, 0.5, 0.8783]], "relaxed_in": "r²SCAN", "starting_structure": "a calculated one from the Alexandria database"}, "ground_state": {"method": "r²SCAN", "program": "dft", "energy_above_hull_meV_per_atom": 48, "magnetic_order": "none"}, "notes_on_the_results": {"notes": ["In 10²¹ V/m², Vzz comes out as +2.72 (asymmetry 0.00) at Pd1, +0.14 (asymmetry 0.65) at Pd2 and +5.45 (asymmetry 0.00) at Pt. That isn't given as a value, since it's what is left of large parts that cancel, on which our codes have disagreed.", "By Löwdin's projections, As1's p orbital along the axis of Vzz holds 1.31 electrons, and the two across it 1.09 each on average; As2's p orbital along the axis of Vzz holds 1.31 electrons, and the two across it 1.09 each on average; As3's p orbital along the axis of Vzz holds 1.23 electrons, and the two across it 1.18 each on average. These counts move charge from anions to cations, so they compare only between sites with like neighbours, and to about 0.03 electron. In our tests such counts followed large changes of a gradient, but not always those of about 10%.", "At Ba, a coarser mesh of k-points may change the gradient by up to a quarter, or by 0.04 × 10²¹ V/m² where it is small."]}, "run_times": {"this_property": ["r²SCAN single point with electric field gradients, 2 runs (10 atoms): 19 s (968 k-points) and 39 s (1,960 k-points) on 16 vCPUs (AMD EPYC).", "r²SCAN single point (10 atoms, 432 k-points): 52 s on 4 vCPUs (AMD EPYC).", "Together these used 19 vCPU-minutes."]}}